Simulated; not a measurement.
{"formula": "KAg2ZnF5", "space_group": "Immm", "property": "orbital make-up of the electronic states", "method": {"name": "r²SCAN, with Löwdin's projections of the states", "program": "our DFT code", "known_error": "In our tests on 61 crystals, our DFT code and VASP agreed within 0.05 eV on a centre and 1 point on a share nine times in ten, but another choice of orbitals often changes a share by 10 to 60% of itself, and typically moves a centre by 0.1 eV, or by 0.3 for an early metal's d and 0.7 for a metal's p."}, "notes": ["Our DFT code projects the states on free atoms' orbitals, made orthogonal by Löwdin's method, and our own script averages over energy, so counts and shares are approximate.", "A shell's centre is the mean energy of the middle 80% of its filled states, over all its element's atoms, and its marks are the means around their 10% and 90% points. Its count includes its share of the bonds, so a formally empty shell has one too.", "What a shell has below the lowest energy that is counted, as in the 2s bands of N, O and F, is left out, so its count can be short.", "In our tests against measurement (in arXiv:1505.05245 and arXiv:2007.11150), r²SCAN put the d states of Zn and Cd 1.6 to 3.2 eV too high.", "Energies are from the valence-band top, and states are counted down to −12 eV, or −17 for K 3p and Zn 3d. A shell may have gaps between its marks, so its centre is a mean and needn't be a level. Weight in a distant band can pull a mark far out, and the centre too.", "The shares of the highest filled and the lowest empty state are means over any states that are degenerate with them. Those within 0.3 eV can differ, since a flatter band nearby can outweigh that state.", "The remaining notes are on the crystal's structure and ground state.", "r²SCAN puts Cu's and Ag's filled d levels too high, so such a compound's gap is typically 1 to 2 eV too narrow, and can close."], "caution": "Some of these results are doubtful; see the notes after them.", "values": {"filled_shells": {"K 3p": {"electrons_per_atom": 6.0, "centre_eV": -11.8, "lower_mark_eV": -11.9, "upper_mark_eV": -11.7}, "Ag 4d": {"electrons_per_atom": 10.0, "centre_eV": -0.91, "lower_mark_eV": -2.7, "upper_mark_eV": -0.4}, "Zn 3d": {"electrons_per_atom": 9.9, "centre_eV": -4.0, "lower_mark_eV": -5.5, "upper_mark_eV": -2.0}, "F 2p": {"electrons_per_atom": 5.8, "centre_eV": -3.56, "lower_mark_eV": -5.5, "upper_mark_eV": -1.4}}, "shares_within_0.3_eV_of_the_valence_band_top_percent": {"Ag 4d": 66, "F 2p": 27, "Zn 3d": 5, "the rest": 1}, "shares_within_0.3_eV_of_the_conduction_band_bottom_percent": {"F 2p": 5, "Ag 4d": 1, "the rest": 94}, "shares_of_the_highest_filled_state_percent": {"Ag 4d": 62, "F 2p": 31, "Zn 3d": 6}, "shares_of_the_lowest_empty_state_percent": {"F 2p": 3, "Ag 4d": 1, "the rest": 96}}, "structure": {"cell": {"a": 3.943, "b": 5.787, "c": 11.594}, "sites": [["K", "2a", 0, 0, 0], ["Ag", "4j", 0.5, 0, 0.2835], ["Zn", "2c", 0.5, 0.5, 0], ["F", "2d", 0.5, 0, 0.5], ["F", "8l", 0, 0.2439, 0.3749]], "relaxed_in": "r²SCAN", "starting_structure": "a calculated one from the Alexandria database"}, "ground_state": {"method": "r²SCAN", "program": "our DFT code", "energy_above_hull_meV_per_atom": 51, "magnetic_order": "none"}, "notes_on_the_results": {"notes": ["The highest energy at which K 3p holds most of the states is −11.62 eV, and the next band begins 4.50 eV above that.", "The rest of the states lies in shells that aren't named, such as most elements' outer s, or in no orbital, as between the atoms. At the conduction-band bottom it is so large that the named shells are a poor description. Most metals' empty p shells aren't projected on, so their neighbours' counts and shares take in part of that weight."]}, "run_times": {"this_property": ["Our DFT code, r²SCAN single point with density of states (9 atoms, 7×7×7 k-mesh, 15×15×15 k-mesh for the density of states): 30 s on 16 vCPUs (Intel Xeon)."]}}